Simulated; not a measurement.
{"property": "XPS core-level shifts at a defect", "host": "wurtzite GaN", "formula": "GaN", "space_group": "P6_3mc", "defect": "Be on a site of Ga next to an interstitial Li", "symbol": "Be_Ga–Li_i(0)", "charge": 0, "series": ["Core-level shifts of Be in wurtzite GaN", "Core-level shifts of Li in wurtzite GaN", "Core-level shifts of the host's atoms around a guest on a site of Ga next to an interstitial Li in wurtzite GaN"], "method": "Every value is calculated by DFT, and not measured, in the plane-wave PAW program VASP 6.6.1. The cell has 156 sites, on a lattice from r²SCAN in our DFT code, with one mean-value k-point, a cutoff of 410 eV, a finer grid for the density than usual and the PAW files Be_GW, Ga_d_GW, Li_GW and N. The start is the lowest state of this charge in an earlier search of many sites, shapes and spins, in r²SCAN and HSE06. Its relaxation is in the meta-GGA r²SCAN, as a closed shell. That state's bonds, charges and core levels are used to choose at most three atoms, within 5.5 Å of the defect. On that structure, r²SCAN, the screened hybrid HSE06 and the GGA PBEsol give each one's binding energy as the difference of two total energies (ΔSCF), without and with a whole core hole. Its electron leaves the cell, the valence electrons relax, and the atoms and the other core electrons are held. The hole has no spin, and there is no spin–orbit coupling. Such an energy holds a constant of the PAW file, so only its shift is given, from a reference in the same supercell. Our own code aligns each cell with the perfect one by its far atoms' core levels, and takes out the potential of a charged defect's images, as Kumagai and Oba's point charges (Phys. Rev. B 89, 195205) in the crystal's calculated static permittivity. Bader charges are from critic2, with the smooth valence density summed in the whole density's basins, so they can differ from all-electron ones. The warm-ups start from neutral atoms' density, which in a charged cell draws a harmless warning from VASP's mixer (BRMIX).", "definitions": "A positive shift is to a higher binding energy. It's that between two peaks of one sample, with one Fermi level, in the limit of few defects. A defect that moves the Fermi level also moves all the peaks together, which isn't counted. A charged defect's own potential is counted, with no screening by free carriers or by a nearby defect of the other sign. The initial-state part is from the Kohn–Sham core level in the ground state, and the screening part is the rest, which is negative where the electrons screen the hole better than at the reference. The final state is the one that an SCF with a closed shell reached, and there are no satellites, widths or intensities. Few atoms lie beside a dilute defect, so a shift doesn't show that its peak could be seen. A small v is a vacancy.", "lab_check": "This method missed its lab check, whose mark was a mean miss of 25%. On 36 shifts of a host's atom with one or two known bonds changed, r²SCAN's mean miss was 0.63 eV, or 56% of the measured shifts' mean size (59% in HSE06 and 52% in PBEsol). Of the 34 that were measured at 0.3 eV or more, it gave 33 the right sign and 1 almost no shift, but it gave the smaller shift of Si–H in silicon the wrong sign. All are lines of O, C, Si, Ge or As, so no metal's line was checked, and none was measured at a lone defect in a bulk crystal. They are of the same bond at a surface, at an interface or in a film, where its strain, screening and charge differ. Our shift was too large in 13 of the 14 where our defect was charged (mostly O–H), and too small in 15 of the 22 where it was neutral. On 6 shifts between two forms of a guest, mostly in heavily doped or implanted samples, r²SCAN's mean miss was 2.55 eV (89%), with every sign right. Most of that miss is from two shifts in SiO₂ between forms of opposite charge, which it made about 2.5 times too large.", "known_error": "In our tests in r²SCAN, a cell about twice as large moved 35 shifts at 16 charged defects by a mean 0.02 eV (1.5% of their mean size) and at most 0.08, and 12 shifts at 6 neutral ones by a mean 0.04 eV (6%) and at most 0.15, at a deep defect in silicon. A cutoff of 600 eV with harder PAW files for the light elements moved 20 shifts by a mean 0.01 eV (0.7%). Like atoms' core levels in the perfect cells differ by up to 0.04 eV, and mostly by under 0.01, so a shift of under 0.1 eV means little. Searching 61 defects again, with three times the random moves, found a lower state at 7 of their 183 stable charges (4%).", "notes": ["For Be 1s, r²SCAN's initial-state shifts are rough, and so are its screening parts. The whole shifts aren't affected."], "lines": [{"line": "Be 1s", "atom": "Be1", "which": "the defect's own Be", "neighbours_in_r²SCAN": "4 N at 1.70 to 1.97 Å and 1 Li at 2.10 Å", "Bader_charge_in_r²SCAN_e": 1.7, "against": "the line of Be_Ga(-1) in the same crystal", "shift_eV": {"r²SCAN": 0.69, "HSE06": 0.72, "PBEsol": 0.68}, "agreement_between_methods": "The three methods agree on the sign. They span 0.04 eV, or 6% of their mean size.", "alignment_and_images_included_in_r²SCAN_eV": 0.34, "reference_sites_in_r²SCAN": [{"neighbours": "4 N at 1.82 to 1.83 Å", "Bader_charge_e": 1.71}]}, {"line": "Li 1s", "atom": "Li2", "which": "the defect's own Li", "neighbours_in_r²SCAN": "5 N at 1.88 to 2.29 Å, 1 Be at 2.10 Å and 5 Ga at 2.27 to 2.61 Å", "Bader_charge_in_r²SCAN_e": 0.81, "against": "the line of Li_Ga(-2) in the same crystal", "shift_eV": {"r²SCAN": 3.28, "HSE06": 3.3, "PBEsol": 3.08}, "agreement_between_methods": "The three methods agree on the sign. They span 0.22 eV, or 7% of their mean size.", "parts_in_r²SCAN_eV": {"initial_state": 3.7, "screening": -0.42}, "alignment_and_images_included_in_r²SCAN_eV": 0.7, "reference_sites_in_r²SCAN": [{"neighbours": "4 N at 2.03 to 2.04 Å", "Bader_charge_e": 0.83}]}, {"line": "N 1s", "atom": "N3", "which": "the N whose bonds the defect changes most, or one of several such, which is on or near a site of its own, 1.7 Å from the nearest part of the defect", "neighbours_in_r²SCAN": "1 Be at 1.70 Å and 3 Ga at 1.94 to 1.95 Å", "Bader_charge_in_r²SCAN_e": -1.78, "against": "the line of N in the perfect crystal", "shift_eV": {"r²SCAN": -0.34, "HSE06": -0.35, "PBEsol": -0.33}, "agreement_between_methods": "The three methods agree on the sign. They span 0.02 eV, or 6% of their mean size.", "parts_in_r²SCAN_eV": {"initial_state": -0.46, "screening": 0.12}, "alignment_and_images_included_in_r²SCAN_eV": -0.05, "reference_sites_in_r²SCAN": [{"neighbours": "4 Ga at 1.95 Å", "Bader_charge_e": -1.61}]}], "structure_in_r²SCAN": {"shape": "One Be lies on a 4-fold site of Ga, with 4 N at 1.70 to 1.97 Å and 1 Li at 2.10 Å. One Li lies between the sites, with 5 N at 1.88 to 2.29 Å, 1 Be at 2.10 Å and 5 Ga at 2.27 to 2.61 Å. Those two atoms are 2.10 Å apart.", "largest_force_eV_per_Å": 0.02, "triplet_above_the_closed_shell_at_this_structure_and_k_point_eV": 3.14, "nearest_and_most_shifted_atoms": {"columns": "atom, x, y and z (Å from the defect's middle), Bader charge (e), and initial-state shift (eV; Be 1s, Ga 2p, Li 1s and N 1s) from its own site in the perfect crystal, or for one of the defect's own atoms from its reference", "rows": ["Be1 -0.776 0.450 -0.543 +1.70 +0.70", "Li2 0.776 -0.450 0.544 +0.81 +3.70", "N3 -2.181 1.259 -1.059 -1.78 -0.46", "N4 0.830 1.219 -1.022 -1.75 -0.24", "N5 -0.639 -1.329 -1.021 -1.75 -0.24", "N6 -0.665 0.386 1.424 -1.75 -0.30", "N7 0.911 -2.330 1.472 -1.66 +0.18", "N8 2.472 0.375 1.470 -1.66 +0.18", "Ga9 0.902 -2.447 -0.532 +1.56 +0.26", "Ga10 2.567 0.441 -0.535 +1.56 +0.26", "Ga11 -0.729 -1.439 2.172 +1.58 +0.10", "Ga12 0.883 1.352 2.172 +1.58 +0.10", "N13 2.510 -1.450 -1.079 -1.62 +0.12", "Ga14 2.543 -1.469 2.164 +1.59 +0.17", "Ga15 -2.242 1.296 -3.004 +1.61 -0.12", "Ga16 -2.241 3.101 -0.448 +1.61 -0.11"]}, "references": {"Be_Ga(-1)": "One Be lies on a 4-fold site of Ga, with 4 N at 1.82 to 1.83 Å.", "Li_Ga(-2)": "One Li lies on a 4-fold site of Ga, with 4 N at 2.03 to 2.04 Å."}, "primitive_cell_Å": ["3.1839 0.0000 0.0000", "-1.5920 2.7574 0.0000", "0.0000 0.0000 5.1846"], "supercell_matrix": [[3, -1, 1], [-2, -3, 2], [1, -2, -2]], "nearest_image_Å": 12.6}, "run_times": ["r²SCAN relaxation in VASP, with core levels and a triplet's single point, 3 runs (156 to 157 atoms): 1,032 to 1,393 s each on 16 vCPUs (AMD EPYC, Intel Xeon).", "r²SCAN relaxation of the perfect cell in VASP, with core levels (156 atoms): 701 s on 16 vCPUs (AMD EPYC).", "r²SCAN single point in VASP, and its Bader charges in critic2, 4 runs (156 to 157 atoms): 462 to 606 s each on 16 vCPUs (AMD EPYC, Intel Xeon).", "r²SCAN single points without a core hole and with each, in VASP, from a semilocal warm-up, 4 runs (156 to 157 atoms): 855 to 2,582 s each on 16 vCPUs (AMD EPYC, Intel Xeon).", "HSE06 single point without a core hole, in VASP, from a semilocal warm-up, 4 runs (156 to 157 atoms): 2,185 to 3,399 s each on 16 vCPUs (AMD EPYC, Intel Xeon).", "HSE06 single point with a core hole, in VASP, from a semilocal warm-up, 6 runs (156 to 157 atoms): 1,786 to 4,526 s each on 16 vCPUs (AMD EPYC, Intel Xeon).", "PBEsol single points without a core hole and with each, in VASP, from a semilocal warm-up, 4 runs (156 to 157 atoms): 486 to 934 s each on 16 vCPUs (AMD EPYC).", "PBEsol single point without a core hole, in VASP, from a semilocal warm-up (156 atoms): 181 s on 16 vCPUs (Intel Xeon)."]}